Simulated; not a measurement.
{"formula": "CoTeS", "space_group": "P3m1", "property": "electric field gradients and quadrupole couplings", "method": {"name": "r²SCAN+rVV10", "program": "dft", "known_error": "In our tests on 74 crystals, 83 quadrupole couplings of various elements lay typically 10% from the measured ones, and within 25% four times in five, though small ones can be far off."}, "notes": ["The gradients are for atoms at rest. Vzz is the tensor's principal value of largest size. A coupling is the size of eQVzz/h, for the isotope's tabulated quadrupole moment Q (Stone, IAEA, INDC(NDS)-0833, 2021).", "Spin–orbit coupling is left out, which can move the gradients at and beside Te. In our tests it moved some heavy elements' by next to nothing, and Bi's in Bi₂Se₃ by over half."], "caution": "Some of these results are doubtful; see the notes after them.", "structure": {"cell": {"a": 3.479, "c": 5.354}, "sites": [["Co", "1a", 0, 0, 0], ["Te", "1b", "1/3", "2/3", 0.2903], ["S", "1c", "2/3", "1/3", 0.8125]], "relaxed_in": "r²SCAN+rVV10", "starting_structure": "a calculated one from the Alexandria database"}, "values": {"sites": {"Co": {"Vzz_1e21_V_per_m2": 2.07, "asymmetry": 0.0, "Vzz_axis": "along c", "isotope": "59Co", "quadrupole_coupling_size_MHz": 21.0, "highest_NQR_line_MHz": 4.5}, "Te": {"Vzz_1e21_V_per_m2": -13.3, "asymmetry": 0.0}, "S": {"Vzz_1e21_V_per_m2": 1.1, "asymmetry": 0.0, "isotope": "33S", "quadrupole_coupling_size_MHz": 1.85, "highest_NQR_line_MHz": 0.927}}}, "ground_state": {"method": "r²SCAN+rVV10", "program": "dft", "energy_above_hull_meV_per_atom": 137, "magnetic_order": "none"}, "notes_on_the_results": {"notes": ["By Löwdin's projections, Co's d orbitals hold 7.87 electrons, and dxy + dx²−y² − (dxz + dyz)/2 − dz² is +0.01, with z along the axis of Vzz. These counts move charge from anions to cations, so they compare only between sites with like neighbours, and to about 0.03 electron. A positive imbalance makes Vzz more positive, but uneven p orbitals, which aren't counted, often outweigh it.", "At Te and S, a coarser mesh of k-points may change the gradient by up to a quarter, or by 0.04 × 10²¹ V/m² where it is small."]}, "run_times": {"this_property": ["r²SCAN+rVV10 single point with electric field gradients, 2 runs (3 atoms): 17 s (7,935 k-points) and 35 s (21,504 k-points) on 16 vCPUs (Intel Xeon).", "r²SCAN+rVV10 single point (3 atoms, 4,500 k-points): 64 s on 4 vCPUs (Intel Xeon).", "Together these used 18 vCPU-minutes."]}}